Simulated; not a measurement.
{"formula": "La2HfN2Se2", "space_group": "I4/mmm", "property": "relaxed structure and formation energy", "method": {"name": "r²SCAN", "program": "dft", "known_error": "On compounds other than oxides and halides in our tests, it missed measured formation enthalpies by 0.06 eV per atom and volumes by 1.6% on average. Its competing phases and elements may have used any of our builds. Put on one zero, their energies agreed within 0.13 meV per atom in nine of ten, but about one magnetic run in fifty ended in another state."}, "notes": ["A learned potential took the relaxation's first steps, and DFT finished it. No distortion of lower symmetry was looked for, except any that an order of spins or orbitals brings, so the crystal may be unstable against one.", "The values with spin–orbit coupling rest on a further run, with no atom moved. All the others leave it out.", "The hull is built from a list of measured and predicted phases of these elements, in the same method. Most of those were relaxed by a learned potential and then loosely by DFT, which in a few left the potential's cell as it was.", "In our tests the cohesive energies of 22 transition metals missed by 0.4 eV per atom on average, and a compound carries its elements' errors in proportion.", "Our list of phases has no other structure of this formula, so none was compared.", "The gap in r²SCAN is typically 20 to 30% too narrow, by our tests.", "With spin–orbit coupling a gap in r²SCAN is usually too narrow, so it needn't be nearer the real one than the gap without."], "values": {"formation_energy_eV_per_atom": -2.084, "energy_above_hull_meV_per_atom": 29, "cohesive_energy_eV_per_atom": 6.21, "band_gap_eV": 1.19, "gap_is_direct": true, "least_direct_gap_eV": 1.19, "density_g_per_cm3": 7.57, "volume_Å3_per_atom": 20.13, "magnetic_order": "none", "formation_energy_with_spin_orbit_eV_per_atom": -2.084, "band_gap_with_spin_orbit_eV": 1.04, "least_direct_gap_with_spin_orbit_eV": 1.04, "dimensions_of_bonding": 3, "is_polar": false, "nearest_neighbours_Å": {"Hf–N": 2.14, "Hf–Se": 2.73, "La–N": 2.76}, "neighbours": {"La": "4 N at 2.76 Å, 5 Se (4 at 3.18 and 1 at 3.23 Å), 4 Hf at 3.49 Å and 1 La at 3.50 Å", "Hf": "4 N at 2.14 Å and 2 Se at 2.73 Å [HfN₄Se₂ octahedron]", "N": "2 Hf at 2.14 Å (180° apart) and 4 La at 2.76 Å", "Se": "1 Hf at 2.73 Å and 5 La (4 at 3.18 and 1 at 3.23 Å)"}, "lowest_mixture_of_other_formulas": [{"formula": "LaHf3N5", "space_group": "Cmcm", "share_of_atoms": 0.429, "formation_energy_eV_per_atom": -1.892, "structure_is_from": "our own calculations"}, {"formula": "La3NSe3", "space_group": "Pnma", "share_of_atoms": 0.333, "formation_energy_eV_per_atom": -2.227, "structure_is_by_analogy": true}, {"formula": "La2Se3", "space_group": "Pnma", "share_of_atoms": 0.238, "formation_energy_eV_per_atom": -2.348, "structure_is_by_analogy": true}], "energy_above_that_mixture_meV_per_atom": 29}, "structure": {"cell": {"a": 4.275, "c": 15.422}, "sites": [["La", "4e", 0, 0, 0.3867], ["Hf", "2a", 0, 0, 0], ["N", "4c", 0, 0.5, 0], ["Se", "4e", 0, 0, 0.1772]], "relaxed_in": "r²SCAN", "before_relaxation": {"source": "a calculated one from the Alexandria database", "space_group": "I4/mmm", "cell": {"a": 4.283, "c": 15.442}, "sites": [["La", "4e", 0, 0, 0.387], ["Hf", "2a", 0, 0, 0], ["N", "4c", 0, 0.5, 0], ["Se", "4e", 0, 0, 0.1778]]}}, "notes_on_the_results": {"notes": ["Through its 4 N and 5 Se, La shares faces with 5 La and 4 Hf, edges with 4 La, and corners with 8 La and 1 Hf. Through its 4 N and 2 Se, Hf shares faces with 8 La, and corners with 2 La and 4 Hf (Hf–N–Hf 180°).", "The formation energy is relative to double hcp La, hcp Hf, N₂ molecules and trigonal Se.", "No moments survive from a start with parallel spins.", "The band gap is direct, at Γ."]}, "run_times": {"relaxation_and_ground_state": ["The learned potential PET-MAD, first guess at the structure, which DFT may not use (7 atoms): 18 s on 4 vCPUs (AMD EPYC).", "r²SCAN single point, 3 runs (7 atoms): from 9 s (75 k-points) to 12 s (288 k-points) on 4 vCPUs (AMD EPYC), summing to 32 s.", "r²SCAN relaxation (7 atoms, 64 k-points, 5 steps): 10 s on 4 vCPUs (AMD EPYC).", "r²SCAN single point with band energies, 2 runs (7 atoms, 64 k-points): 8 s (bands at 3 k-points) and 10 s (bands at 54 k-points) on 4 vCPUs (AMD EPYC).", "r²SCAN+SOC single point with band energies (7 atoms, 75 k-points, bands at 7 k-points): 13 s on 4 vCPUs (AMD EPYC).", "r²SCAN+SOC single point with band energies (7 atoms, 75 k-points, with a search for the band edges over many further k-points): 11 s on 16 vCPUs (AMD EPYC).", "Together these used 9.0 vCPU-minutes."]}}